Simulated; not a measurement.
{"formula": "BaGe(SO4)2", "space_group": "R-3m", "property": "band gap under pressure", "method": {"name": "r²SCAN, from cells of slightly less and more volume with the shape and atoms relaxed, at 0 K", "program": "dft", "known_error": "In our tests of r²SCAN on nine mostly stiff crystals without moments, the gap's dE/d ln V was on average 1.0 eV from the measured one and its dE/dP 7 meV per GPa, though a soft crystal's error per GPa can be many times that."}, "notes": ["The remaining notes are on the crystal's structure and ground state.", "The gap in r²SCAN is typically 20 to 30% too narrow, by our tests."], "structure": {"cell": {"a": 5.356, "c": 18.78}, "sites": [["Ba", "3a", 0, 0, 0], ["Ge", "3b", 0, 0, 0.5], ["S", "6c", 0, 0, 0.2278], ["O", "6c", 0, 0, 0.1501], ["O", "18h", 0.1504, 0.8496, 0.256]], "relaxed_in": "r²SCAN", "starting_structure": "a calculated one from the Alexandria database"}, "values": {"gap_slope_with_pressure_meV_per_GPa": 24.2, "gap_slope_with_log_volume_eV": -1.49, "least_direct_gap_slope_with_log_volume_eV": -1.16, "hydrostatic_bulk_modulus_GPa": 61.6}, "ground_state": {"method": "r²SCAN", "program": "dft", "energy_above_hull_meV_per_atom": 104, "band_gap_eV": 4.27, "magnetic_order": "none"}, "notes_on_the_results": {"notes": ["With 2% less and more volume (steps of 0.02 in ln V), and the shape and atoms relaxed, the pressure changes by +1.29 and −1.17 GPa, which is a bulk modulus of 61.6 GPa. Each 1% of volume changes a by 0.39% and c by 0.23%.", "The r²SCAN gap changes by +29 meV when squeezed and by −31 meV when stretched, so dE/d ln V is −1.49 eV and dE/dP is 24.2 meV per GPa.", "The least direct gap changes by +22 meV when squeezed and by −24 meV when stretched, so its dE/d ln V is −1.16 eV and its dE/dP is 18.8 meV per GPa."]}, "run_times": {"this_property": ["r²SCAN relaxation in a fixed cell, 5 runs (12 atoms, 245 k-points): from 6 s (1 step) to 11 s (5 steps) on 16 vCPUs, summing to 35 s.", "r²SCAN single point with band energies, 3 runs (12 atoms, 108 k-points): from 21 s (bands at 42 k-points) to 22 s (bands at 41 k-points) on 4 vCPUs (Intel Xeon), summing to 64 s.", "Together these used 14 vCPU-minutes."]}}